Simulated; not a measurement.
{"formula": "Lu2Ru2O7", "space_group": "Fd-3m", "property": "band gap", "method": {"name": "HSE06, without phonons or spin–orbit coupling", "program": "dft", "known_error": "In our one test on a magnet of a 4d or 5d metal HSE06's gap was about 2 eV wider than the measured one, and in 44 magnetic insulators of 3d metals it missed by 0.7 eV on average."}, "notes": ["Whether the gap is direct is judged in the zone of the magnetic cell, which is twice as large as the crystal's primitive cell and folds its bands.", "The remaining notes are on the crystal's structure and ground state.", "r²SCAN can choose the wrong magnetic order, or give one to a crystal that really has none."], "caution": "Some of these results are doubtful; see the notes after them.", "structure": {"origin_choice": 2, "cell": {"a": 10.051}, "sites": [["Lu", "16c", 0, 0, 0], ["Ru", "16d", 0.5, 0.5, 0.5], ["O", "8a", 0.125, 0.125, 0.125], ["O", "48f", 0.4111, 0.125, 0.125]], "relaxed_in": "r²SCAN", "starting_structure": "a calculated one from the Materials Project"}, "values": {"band_gap_eV": 1.56, "gap_type": "indirect", "least_direct_gap_eV": 1.77}, "ground_state": {"method": "r²SCAN", "program": "dft", "energy_above_hull_meV_per_atom": 0, "band_gap_eV": 0.12, "magnetic_order": "antiferromagnetic", "kind_of_order_is_decided_in_this_method": false}, "notes_on_the_results": {"notes": ["HSE06 can hold up moments and open a false gap in a compound of a 4d or 5d metal that is really a metal, as many ruthenates and molybdates are.", "The remaining notes are on the crystal's structure and ground state.", "The magnetic order is undecided, since the states that were compared may fill their orbitals differently.", "In its magnetic order, a distortion shifts atoms by up to 0.02 Å, which is averaged out in the structure that is given.", "The ground state leaves out spin–orbit coupling, which is strong on Ru, and can change or remove the moments, and with them the order and any gap."]}, "run_times": {"this_property": ["HSE06 single point with band energies (44 atoms, 18 k-points, bands at 1 k-point, spin-polarised): 8.4 min on 32 vCPUs (Intel Xeon)."]}}